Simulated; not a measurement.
{"formula": "C8H6BrCl3O", "space_group": "P-1", "property": "effective masses", "method": {"name": "r²SCAN+rVV10 without spin–orbit coupling or phonons, as the bare bands' conductivity masses, averaged over each edge's carriers at 300 K", "program": "The DFT code and BoltzTraP2 26.3.1"}, "notes": ["A carrier's mass is the harmonic mean over directions.", "The distance to the next band is the least at one k-point, among the states within 0.1 eV of the edge.", "A density-of-states mass gives the effective density of states at 300 K, and can lie under the conductivity mass where a band isn't parabolic.", "Coordinates of k are in the reciprocal axes of the conventional cell.", "The remaining notes are on the crystal's structure and ground state.", "In a crystal of molecules, the gap in r²SCAN+rVV10 was typically 35 to 45% narrower than by G₀W₀ in our tests."], "structure": {"cell": {"a": 3.891, "b": 8.457, "c": 14.895, "alpha": 90.47, "beta": 94.37, "gamma": 92.71}, "sites": [["C", "2i", 0.014, 0.3037, 0.258], ["C", "2i", -0.0111, 0.8462, 0.703], ["C", "2i", 0.0695, 0.6457, 0.8997], ["C", "2i", 0.1078, 0.5719, 0.6926], ["C", "2i", 0.1062, 0.8729, 0.6185], ["C", "2i", 0.2086, 0.8031, 0.9391], ["C", "2i", 0.2253, 0.5949, 0.6077], ["C", "2i", 0.2221, 0.7458, 0.572], ["H", "2i", 0.0039, 0.8811, 0.9524], ["H", "2i", 0.0915, 0.4165, 0.0539], ["H", "2i", 0.1054, 0.9902, 0.5901], ["H", "2i", 0.2774, 0.5711, 0.8831], ["H", "2i", 0.3145, 0.496, 0.5708], ["H", "2i", 0.396, 0.8622, 0.8986], ["O", "2i", 0.1594, 0.328, 0.1791], ["Br", "2i", 0.45, 0.7638, 0.0569], ["Cl", "2i", 0.0995, 0.3839, 0.7364], ["Cl", "2i", 0.1591, 0.9978, 0.2379], ["Cl", "2i", 0.36, 0.7752, 0.465]], "relaxed_in": "r²SCAN+rVV10", "starting_structure": "a measured one from the Crystallography Open Database"}, "values": {"electron_mass_mₑ": 3.1, "electron_masses_by_direction_mₑ": {"at 27° from [111]": 2.4, "at 29° from [1−10]": 3.0, "at 26° from [10−1]": 4.5}, "electron_density_of_states_mass_mₑ": 2.5, "effective_density_of_conduction_states_at_300_K_per_cm3": 9.9e+19, "conduction_bottom_at": "zone-boundary point k = (0.5, −0.5, 0)", "distance_to_the_next_conduction_band_eV": 0.07, "hole_mass_mₑ": 5.7, "hole_masses_by_direction_mₑ": {"at 5° from [111]": 2.8, "at 8° from a": 6.8, "at 25° from b": 44}, "hole_density_of_states_mass_mₑ": 6.1, "effective_density_of_valence_states_at_300_K_per_cm3": 3.8e+20, "valence_top_at": "zone-boundary point k = (0.5, 0, −0.5)", "distance_to_the_next_valence_band_eV": 0.01}, "ground_state": {"method": "r²SCAN+rVV10", "program": "dft", "energy_above_hull_meV_per_atom": 247, "magnetic_order": "none"}, "notes_on_the_results": {"notes": ["The remaining notes are on the crystal's structure and ground state.", "Its volume ends 8% smaller than in the measured structure from which it began. The calculation leaves out thermal and zero-point expansion."], "on_the_method": {"known_error": "We have no test on crystals of molecules or on bands as narrow as its electrons' and holes', whose masses depend strongly on the functional, and whose real carriers often hop as small polarons."}}, "run_times": {"this_property": ["r²SCAN+rVV10 single point with band energies, 5 runs (38 atoms, 20 k-points): from 15 s (bands at 67 k-points) to 32 s (bands at 320 k-points) on 16 vCPUs (AMD EPYC), summing to 2.0 min.", "BoltzTraP2, band interpolation and Boltzmann transport (38 atoms, 7 bands, 420 irreducible k-points): 6 s on 4 vCPUs (AMD EPYC).", "Together these used 32 vCPU-minutes."]}}